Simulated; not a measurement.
{"formula": "SrAg2PbCl6", "space_group": "R-3", "property": "relaxed structure and formation energy", "method": {"name": "r²SCAN+rVV10", "program": "dft"}, "notes": ["The values with spin–orbit coupling rest on a further run, with no atom moved. All the others leave it out. In our tests on four compounds of Pb, formation energies lay 0.12 eV per atom below measured enthalpies on average without the coupling, and 0.03 below with it.", "The hull is built from a list of measured and predicted phases of these elements, in the same method. Most of those were relaxed by a learned potential and then loosely by DFT, which in a few left the potential's cell as it was.", "In our tests the cohesive energies of 22 transition metals missed by 0.4 eV per atom on average, and a compound carries its elements' errors in proportion.", "Without spin–orbit coupling, which lowers free atoms of Tl, Pb, Bi and Po, the cohesive energy is too high.", "Our list of phases has no other structure of this formula, so none was compared.", "r²SCAN+rVV10 puts Cu's and Ag's filled d levels too high, so such a compound's gap is typically 1 to 2 eV too narrow, and can close.", "With spin–orbit coupling a gap in r²SCAN+rVV10 is usually too narrow, so it needn't be nearer the real one than the gap without."], "structure": {"cell": {"a": 6.968, "c": 20.257}, "sites": [["Ag", "6c", 0, 0, 0.3234], ["Sr", "3a", 0, 0, 0], ["Pb", "3b", 0, 0, 0.5], ["Cl", "18f", 0.0064, 0.3499, 0.0774]], "relaxed_in": "r²SCAN+rVV10", "before_relaxation": {"source": "a calculated one from the Alexandria database", "space_group": "P1", "cell": {"a": 7.195, "b": 7.265, "c": 7.821, "alpha": 63.15, "beta": 63.28, "gamma": 60.36}, "sites": [["Ag", "1a", 0, 0, 0], ["Ag", "1a", 0.4543, 0.4279, 0.6841], ["Sr", "1a", 0.7472, 0.7398, 0.7691], ["Pb", "1a", 0.2348, 0.2297, 0.2994], ["Cl", "1a", 0.0128, 0.6387, 0.0134], ["Cl", "1a", 0.1618, 0.4822, 0.5347], ["Cl", "1a", 0.3413, 0.0145, 0.0041], ["Cl", "1a", 0.4944, 0.8222, 0.5234], ["Cl", "1a", 0.6385, 0.3352, 0.9828], ["Cl", "1a", 0.8326, 0.1439, 0.5086]]}}, "values": {"formation_energy_eV_per_atom": -1.515, "energy_above_hull_meV_per_atom": 73, "cohesive_energy_eV_per_atom": 3.44, "band_gap_eV": 3.65, "gap_is_direct": false, "least_direct_gap_eV": 3.89, "density_g_per_cm3": 4.23, "volume_Å3_per_atom": 28.39, "magnetic_order": "none", "formation_energy_with_spin_orbit_eV_per_atom": -1.481, "band_gap_with_spin_orbit_eV": 3.13, "least_direct_gap_with_spin_orbit_eV": 3.19, "dimensions_of_bonding": 3, "is_polar": false, "nearest_neighbours_Å": {"Ag–Cl": 2.69, "Pb–Cl": 2.88, "Sr–Cl": 2.88}, "neighbours": {"Ag": "6 Cl (3 at 2.69 and 3 at 2.86 Å) [AgCl₆ octahedron, angles 86 to 96°]", "Sr": "6 Cl at 2.88 Å [SrCl₆ octahedron, angles 87 to 93°]", "Pb": "6 Cl at 2.88 Å [PbCl₆ octahedron, angles 85 to 95°]", "Cl": "2 Ag at 2.69 and 2.86 Å, 1 Sr at 2.88 Å and 1 Pb at 2.88 Å"}, "shortest_distances_of_other_pairs_Å": {"Ag–Pb": 3.58}, "lowest_mixture_of_other_formulas": [{"formula": "AgCl", "space_group": "Fm-3m", "share_of_atoms": 0.4, "formation_energy_eV_per_atom": -0.673, "structure_is_from": "the Materials Project"}, {"formula": "PbCl2", "space_group": "Pnma", "share_of_atoms": 0.3, "formation_energy_eV_per_atom": -1.464, "structure_is_from": "the Materials Project"}, {"formula": "SrCl2", "space_group": "Pnma", "share_of_atoms": 0.3, "formation_energy_eV_per_atom": -2.932, "structure_is_by_analogy": true}], "energy_above_that_mixture_meV_per_atom": 73}, "notes_on_the_results": {"notes": ["DFT reaches this structure both by itself and after a learned potential has taken the relaxation's first steps. No distortion of lower symmetry was looked for, except any that an order of spins or orbitals brings, so the crystal may be unstable against one.", "The crystal's relaxation began in space group P1 with 10 atoms in the primitive cell, and ended within 0.03 Å of the higher symmetry of space group R-3.", "Through its 6 Cl, Ag shares a face with 1 Pb, edges with 3 Ag and 3 Sr, and corners with 3 Pb. Through its 6 Cl, Sr shares edges with 6 Ag, and corners with 6 Pb. Through its 6 Cl, Pb shares faces with 2 Ag, and corners with 6 Ag and 6 Sr.", "The formation energy is relative to fcc Ag, fcc Sr (ferromagnetic in r²SCAN+rVV10, unlike the real metal; the moments lower that metal by about 8 meV per Sr atom), fcc Pb and Cl₂ molecules.", "The SrCl₂ in the mixture lies 9 meV per atom below a measured form, which is in space group Fm-3m (COD 1541509).", "No moments survive from a start with parallel spins.", "The band gap is indirect, from a point near k = (0.59, −0.2, 0.3) to the zone-boundary point k = (0, 0, 1.5). The least direct gap lies at a point near k = (0, 0, 1.2). Here k is in the reciprocal axes of the conventional cell."], "on_the_method": {"known_error": "On compounds with a large volume per atom in our tests, it missed measured formation enthalpies by 0.06 eV per atom and volumes by 1.7% on average. Its competing phases and elements may have used any of our builds. Put on one zero, their energies agreed within 0.13 meV per atom in nine of ten, but about one magnetic run in fifty ended in another state."}}, "run_times": {"relaxation_and_ground_state": ["The learned potential PET-MAD, first guess at the structure, which DFT may not use (10 atoms): 14 s on 4 vCPUs (AMD EPYC).", "r²SCAN+rVV10 single point, 2 runs (10 atoms, 48 k-points, spin-polarised): 10 to 36 s each on 16 vCPUs (Intel Xeon).", "r²SCAN+rVV10 single point (10 atoms, 3×3×3 k-mesh): 19 s on 4 vCPUs (Intel Xeon).", "r²SCAN+rVV10 relaxation, 3 runs (10 atoms): from 11 s (168 k-points, 2 steps) to 31 s (3×3×3 k-mesh, 8 steps) on 16 vCPUs, summing to 69 s.", "r²SCAN+rVV10 single point with band energies, 3 runs (10 atoms, 48 k-points): from 9 s (bands at 68 k-points) to 12 s (bands at 45 k-points) on 16 vCPUs, summing to 32 s.", "r²SCAN+rVV10+SOC single point with band energies, 2 runs (10 atoms, 3×3×3 k-mesh): 9 s (bands at 16 k-points) and 18 s (with a search for the band edges over many further k-points) on 16 vCPUs.", "Together these used 49 vCPU-minutes."]}}